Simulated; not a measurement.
{"formula": "Zr4CoBi2", "space_group": "I4/mcm", "property": "orbital make-up of the electronic states", "method": {"name": "r²SCAN, with Löwdin's projections of the states", "program": "our DFT code", "known_error": "In our tests on 61 crystals, our DFT code and VASP agreed within 0.05 eV on a centre and 1 point on a share nine times in ten, but another choice of orbitals often changes a share by 10 to 60% of itself, and typically moves a centre by 0.1 eV, or by 0.3 for an early metal's d and 0.7 for a metal's p."}, "notes": ["Our DFT code projects the states on free atoms' orbitals, made orthogonal by Löwdin's method, and our own script averages over energy, so counts and shares are approximate.", "A shell's centre is the mean energy of the middle 80% of its filled states, over all its element's atoms, and its marks are the means around their 10% and 90% points. Its count includes its share of the bonds, so a formally empty shell has one too.", "Energies are from the Fermi level, and states are counted down to −12 eV, or −17 for Zr 4d, Bi 6s and Bi 6p. A shell may have gaps between its marks, so its centre is a mean and needn't be a level. Weight in a distant band can pull a mark far out, and the centre too.", "Densities of states are of both spins, and are converged to about 5%, except beside narrow peaks and in dips. Those at the Fermi level are averaged over about 0.1 eV, so beside a steep edge they take in its tail.", "The rest of the states lies in shells that aren't named, such as most elements' outer s, or in no orbital, as between the atoms. Most metals' empty p shells aren't projected on, so their neighbours' counts and shares take in part of that weight.", "These states are calculated without spin–orbit coupling, which would split Bi 6p.", "The remaining notes are on the crystal's structure and ground state.", "r²SCAN puts the magnetic metals Cr, Fe and Co too low in energy beside many of their compounds, so one that has been made can seem unstable, most of all where that element is among its competing phases."], "structure": {"cell": {"a": 11.129, "c": 5.225}, "sites": [["Zr", "16k", 0.0815, 0.1966, 0], ["Co", "4a", 0, 0, 0.25], ["Bi", "8h", 0.1407, 0.6407, 0]], "relaxed_in": "r²SCAN", "starting_structure": "a calculated one, made by putting other elements into a structure from the Materials Project or the Crystallography Open Database and relaxing it with the learned potential PET-OMat"}, "values": {"filled_shells": {"Zr 4d": {"electrons_per_atom": 3.1, "centre_eV": -1.81, "lower_mark_eV": -4.2, "upper_mark_eV": -0.3}, "Co 3d": {"electrons_per_atom": 7.8, "centre_eV": -2.1, "lower_mark_eV": -3.0, "upper_mark_eV": -0.9}, "Bi 6s": {"electrons_per_atom": 1.7, "centre_eV": -11.19, "lower_mark_eV": -11.7, "upper_mark_eV": -8.5}, "Bi 6p": {"electrons_per_atom": 3.6, "centre_eV": -2.79, "lower_mark_eV": -4.4, "upper_mark_eV": -1.0}}, "states_at_the_fermi_level_per_eV_per_atom": 0.46, "mean_states_per_eV_per_atom_in_ranges_from_the_fermi_level": {"−1.5 to 0 eV": 0.92, "−0.3 to 0 eV": 0.72, "0 to 0.3 eV": 0.67, "0 to 1.5 eV": 0.88}, "shares_at_the_fermi_level_percent": {"Zr 4d": 78, "Co 3d": 13, "Bi 6p": 3, "the rest": 6}, "states_at_the_fermi_level_per_eV_per_atom_of_its_element": {"Zr 4d": 0.63, "Co 3d": 0.41, "Bi 6s": 0.004, "Bi 6p": 0.053}}, "ground_state": {"method": "r²SCAN", "program": "our DFT code", "energy_above_hull_meV_per_atom": 11, "magnetic_order": "none"}, "notes_on_the_results": {"notes": ["Within 1.5 eV of the Fermi level the density of states, per eV and atom and averaged over about 0.1 eV, is highest (1.38) at −0.35 eV. It stays above half of that from −0.58 to −0.18 eV. Within 1.5 eV of the Fermi level it is lowest (0.46) at the Fermi level."]}, "run_times": {"this_property": ["Our DFT code, r²SCAN single point with density of states (14 atoms, 8×8×8 k-mesh, 14×14×14 k-mesh for the density of states): 63 s on 16 vCPUs (AMD EPYC)."]}}